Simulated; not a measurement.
{"formula": "CdZn2Se3", "space_group": "Cc", "property": "infrared spectrum", "method": {"name": "r²SCAN+rVV10, from the harmonic vibrations at Γ and the Born charges, with the response to a field in r²SCAN", "program": "dft", "known_error": "In our tests of r²SCAN on 200 measured infrared and Raman lines of 41 crystals, half of the frequencies were within 1.6% and nine in ten within 7%, soft ones worst, but no intensity was compared with a measurement."}, "notes": ["By symmetry, the optical modes are 16A′ + 17A″, seen in both Raman and infrared spectra.", "Only a few kinds of bond are examined in naming a mode's motion, so it may also stretch others.", "The lines are at their harmonic, transverse frequencies. Stability away from Γ wasn't calculated. Intensities are areas, averaged over directions and for a mole of the formula as it's written. A relative one has the largest as 100. Brackets give the direction of the field that is absorbed. Only the main shares of the kinetic energy are given.", "The remaining notes are on the crystal's structure and ground state.", "The gap in r²SCAN+rVV10 is typically 20 to 30% too narrow, by our tests."], "values": {"infrared_active_lines": 33, "strongest_line_cm-1": 201, "its_intensity_km_per_mol": 197, "total_intensity_km_per_mol": 1010, "highest_polar_longitudinal_frequency_cm-1": 243, "lines": [{"frequency_cm-1": 42, "symmetry": "A″ (∥ b)", "relative_intensity": 0, "raman_active": true, "kinetic_energy": "Cd 47%, Se 38%, Zn 15%"}, {"frequency_cm-1": 44, "symmetry": "A′ (⊥ b)", "relative_intensity": 0, "raman_active": true, "kinetic_energy": "Cd 40%, Se 40%, Zn 20%"}, {"frequency_cm-1": 52, "symmetry": "A″ (∥ b)", "relative_intensity": 0, "raman_active": true, "kinetic_energy": "Cd 43%, Se 35%, Zn 22%"}, {"frequency_cm-1": 57, "symmetry": "A′ (⊥ b)", "relative_intensity": 0, "raman_active": true, "kinetic_energy": "Se 36%, Cd 35%, Zn 29%"}, {"frequency_cm-1": 64, "symmetry": "A′ (⊥ b)", "relative_intensity": 0, "raman_active": true, "kinetic_energy": "Zn 41%, Se 35%, Cd 25%"}, {"frequency_cm-1": 67, "symmetry": "A″ (∥ b)", "relative_intensity": 0, "raman_active": true, "kinetic_energy": "Zn 49%, Se 37%"}, {"frequency_cm-1": 77, "symmetry": "A″ (∥ b)", "relative_intensity": 0, "raman_active": true, "kinetic_energy": "Zn 36%, Cd 34%, Se 30%"}, {"frequency_cm-1": 80, "symmetry": "A′ (⊥ b)", "relative_intensity": 0, "raman_active": true, "kinetic_energy": "Zn 43%, Se 33%, Cd 24%"}, {"frequency_cm-1": 86, "symmetry": "A′ (⊥ b)", "relative_intensity": 0, "raman_active": true, "kinetic_energy": "Zn 54%, Se 33%"}, {"frequency_cm-1": 87, "symmetry": "A″ (∥ b)", "relative_intensity": 0, "raman_active": true, "kinetic_energy": "Zn 55%, Se 33%"}, {"frequency_cm-1": 149, "symmetry": "A″ (∥ b)", "relative_intensity": 2, "raman_active": true, "kinetic_energy": "Zn 40%, Cd 38%, Se 23%"}, {"frequency_cm-1": 150, "symmetry": "A′ (⊥ b)", "relative_intensity": 6, "raman_active": true, "kinetic_energy": "Zn 38%, Se 35%, Cd 27%"}, {"frequency_cm-1": 157, "symmetry": "A″ (∥ b)", "relative_intensity": 0, "raman_active": true, "kinetic_energy": "Zn 52%, Se 30%, Cd 18%"}, {"frequency_cm-1": 158, "symmetry": "A′ (⊥ b)", "relative_intensity": 2, "raman_active": true, "kinetic_energy": "Zn 53%, Se 28%, Cd 19%"}, {"frequency_cm-1": 161, "symmetry": "A″ (∥ b)", "relative_intensity": 2, "raman_active": true, "kinetic_energy": "Se 52%, Zn 41%"}, {"frequency_cm-1": 177, "symmetry": "A′ (⊥ b)", "relative_intensity": 26, "raman_active": true, "kinetic_energy": "Se 76%, Cd 21%"}, {"frequency_cm-1": 178, "symmetry": "A″ (∥ b)", "relative_intensity": 17, "raman_active": true, "kinetic_energy": "Se 71%, Cd 16%"}, {"frequency_cm-1": 184, "symmetry": "A′ (⊥ b)", "relative_intensity": 66, "raman_active": true, "kinetic_energy": "Se 67%, Cd 23%"}, {"frequency_cm-1": 187, "symmetry": "A″ (∥ b)", "relative_intensity": 9, "raman_active": true, "kinetic_energy": "Se 77%, Cd 18%"}, {"frequency_cm-1": 188, "symmetry": "A′ (⊥ b)", "relative_intensity": 50, "raman_active": true, "kinetic_energy": "Se 73%, Cd 18%"}, {"frequency_cm-1": 190, "symmetry": "A″ (∥ b)", "relative_intensity": 28, "raman_active": true, "kinetic_energy": "Se 64%, Cd 18%, Zn 18%"}, {"frequency_cm-1": 195, "symmetry": "A″ (∥ b)", "relative_intensity": 39, "raman_active": true, "kinetic_energy": "Se 53%, Zn 44%", "motion": "stretches Zn–Se"}, {"frequency_cm-1": 200, "symmetry": "A′ (⊥ b)", "relative_intensity": 37, "raman_active": true, "kinetic_energy": "Se 57%, Zn 42%", "motion": "stretches Zn–Se"}, {"frequency_cm-1": 201, "symmetry": "A′ (⊥ b)", "relative_intensity": 100, "raman_active": true, "kinetic_energy": "Zn 52%, Se 47%", "motion": "stretches Zn–Se"}, {"frequency_cm-1": 204, "symmetry": "A″ (∥ b)", "relative_intensity": 47, "raman_active": true, "kinetic_energy": "Se 52%, Zn 44%", "motion": "stretches Zn–Se"}, {"frequency_cm-1": 205, "symmetry": "A′ (⊥ b)", "relative_intensity": 5, "raman_active": true, "kinetic_energy": "Se 55%, Zn 44%", "motion": "stretches Zn–Se"}, {"frequency_cm-1": 207, "symmetry": "A″ (∥ b)", "relative_intensity": 4, "raman_active": true, "kinetic_energy": "Se 64%, Zn 35%", "motion": "stretches Zn–Se"}, {"frequency_cm-1": 210, "symmetry": "A″ (∥ b)", "relative_intensity": 7, "raman_active": true, "kinetic_energy": "Se 61%, Zn 39%", "motion": "stretches Zn–Se"}, {"frequency_cm-1": 211, "symmetry": "A′ (⊥ b)", "relative_intensity": 24, "raman_active": true, "kinetic_energy": "Se 57%, Zn 42%", "motion": "stretches Zn–Se"}, {"frequency_cm-1": 216, "symmetry": "A″ (∥ b)", "relative_intensity": 8, "raman_active": true, "kinetic_energy": "Se 68%, Zn 29%", "motion": "stretches Zn–Se"}, {"frequency_cm-1": 218, "symmetry": "A′ (⊥ b)", "relative_intensity": 5, "raman_active": true, "kinetic_energy": "Se 66%, Zn 31%", "motion": "stretches Zn–Se"}, {"frequency_cm-1": 224, "symmetry": "A′ (⊥ b)", "relative_intensity": 21, "raman_active": true, "kinetic_energy": "Se 64%, Zn 35%", "motion": "stretches Zn–Se"}, {"frequency_cm-1": 225, "symmetry": "A″ (∥ b)", "relative_intensity": 8, "raman_active": true, "kinetic_energy": "Se 64%, Zn 35%", "motion": "stretches Zn–Se"}]}, "structure": {"cell": {"a": 7.084, "b": 12.316, "c": 7.061, "beta": 109.12}, "sites": [["Cd", "4a", 0, 0.0866, 0], ["Zn", "4a", 0.0004, 0.4169, 0.0027], ["Zn", "4a", 0.0014, 0.2546, 0.5036], ["Se", "4a", 0.1069, 0.4185, 0.37], ["Se", "4a", 0.1348, 0.2615, 0.8719], ["Se", "4a", 0.1373, 0.0938, 0.3931]], "relaxed_in": "r²SCAN+rVV10", "starting_structure": "a calculated one from the Alexandria database"}, "ground_state": {"method": "r²SCAN+rVV10", "program": "dft", "energy_above_hull_meV_per_atom": 7, "magnetic_order": "none"}, "notes_on_the_results": {"notes": ["The Born charges, as means over directions and each element's atoms, are 2.19 for Cd, 2.08 for Zn and −2.11 for Se."]}, "run_times": {"this_property": ["r²SCAN+rVV10 finite-difference Γ-point phonons with their ground state (12 atoms, 60 k-points): 4.1 min on 16 vCPUs (AMD EPYC).", "r²SCAN DFPT permittivity and Born charges with their ground state (12 atoms, 60 k-points, 5×5×5 k-mesh for the density and further k-points of its own for the field's response): 4.4 min on 4 vCPUs (AMD EPYC 9R05).", "Together these used 83 vCPU-minutes."]}}